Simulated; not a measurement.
{"formula": "YNi2Al2", "space_group": "I4/mmm", "property": "orbital make-up of the electronic states", "method": {"name": "r²SCAN, with Löwdin's projections of the states", "program": "our DFT code", "known_error": "In our tests on 61 crystals, our DFT code and VASP agreed within 0.05 eV on a centre and 1 point on a share nine times in ten, but another choice of orbitals often changes a share by 10 to 60% of itself, and typically moves a centre by 0.1 eV, or by 0.3 for an early metal's d and 0.7 for a metal's p."}, "notes": ["Our DFT code projects the states on free atoms' orbitals, made orthogonal by Löwdin's method, and our own script averages over energy, so counts and shares are approximate.", "A shell's centre is the mean energy of the middle 80% of its filled states, over all its element's atoms, and its marks are the means around their 10% and 90% points. Its count includes its share of the bonds, so a formally empty shell has one too.", "Energies are from the Fermi level, and states are counted down to −12 eV, or −17 for Y 4d and Al 3p. A shell may have gaps between its marks, so its centre is a mean and needn't be a level. Weight in a distant band can pull a mark far out, and the centre too.", "Densities of states are of both spins, and are converged to about 5%, except beside narrow peaks and in dips. Those at the Fermi level are averaged over about 0.1 eV, so beside a steep edge they take in its tail.", "The rest of the states lies in shells that aren't named, such as most elements' outer s, or in no orbital, as between the atoms. Most metals' empty p shells aren't projected on, so their neighbours' counts and shares take in part of that weight.", "The d shell of Y is wide enough to take in part of the neighbours' states, so its weight in the filled states and at the Fermi level can be too high.", "The remaining notes are on the crystal's structure and ground state.", "Another structure of this formula, one from OQMD in space group I4/mmm too but with its atoms arranged differently, lies 6 meV per atom below the crystal."], "caution": "The crystal's structure or ground state is in some doubt; see the notes after the results.", "values": {"filled_shells": {"Y 4d": {"electrons_per_atom": 2.1, "centre_eV": -2.32, "lower_mark_eV": -5.7, "upper_mark_eV": -0.2}, "Ni 3d": {"electrons_per_atom": 8.9, "centre_eV": -2.1, "lower_mark_eV": -3.2, "upper_mark_eV": -1.2}, "Al 3p": {"electrons_per_atom": 2.4, "centre_eV": -2.84, "lower_mark_eV": -6.2, "upper_mark_eV": -0.5}}, "states_at_the_fermi_level_per_eV_per_atom": 0.71, "mean_states_per_eV_per_atom_in_ranges_from_the_fermi_level": {"−1.5 to 0 eV": 0.68, "−0.3 to 0 eV": 0.7, "0 to 0.3 eV": 0.67, "0 to 1.5 eV": 0.49}, "shares_at_the_fermi_level_percent": {"Ni 3d": 32, "Al 3p": 32, "Y 4d": 27, "the rest": 9}, "states_at_the_fermi_level_per_eV_per_atom_of_its_element": {"Y 4d": 0.94, "Ni 3d": 0.57, "Al 3p": 0.57}}, "structure": {"cell": {"a": 4.056, "c": 19.75}, "sites": [["Y", "4e", 0, 0, 0.1284], ["Ni", "4d", 0, 0.5, 0.25], ["Ni", "4e", 0, 0, 0.4332], ["Al", "4c", 0, 0.5, 0], ["Al", "4e", 0, 0, 0.3125]], "relaxed_in": "r²SCAN", "starting_structure": "a calculated one from the Alexandria database"}, "ground_state": {"method": "r²SCAN", "program": "our DFT code", "energy_above_hull_meV_per_atom": 52, "magnetic_order": "ferromagnetic", "kind_of_order_is_decided_in_this_method": false}, "notes_on_the_results": {"notes": ["Within 1.5 eV of the Fermi level the density of states, per eV and atom and averaged over about 0.1 eV, is highest (1.79) at the lower end of that range. Within 1.5 eV of the Fermi level it is lowest (0.32) at the upper end of that range.", "The remaining notes are on the crystal's structure and ground state.", "The magnetic order is undecided, since the lowest states are too close to rank with confidence. DFT often gives a metal weak moments that the real one lacks, so this one's may not be real."]}, "run_times": {"this_property": ["Our DFT code, r²SCAN single point with density of states (10 atoms, 9×9×9 k-mesh, 17×17×17 k-mesh for the density of states, spin-polarised): 82 s on 16 vCPUs (Intel Xeon)."]}}